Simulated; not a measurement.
{"formula": "Ba6SrZr(BO3)6", "space_group": "R-3", "property": "point defect", "of": {"defect": "N on O's site", "site": ["O", "18f", 0.0423, 0.1517, 0.3822]}, "method": {"name": "HSE06 supercell at one k-point, with the atoms held where r²SCAN left them after a search in PBEsol, and corrected for its size", "program": "VASP 6.6.1, with our DFT code for the band gap and the permittivities, and pydefect 0.10.1 for the correction"}, "notes": ["Only the nearest neighbours are listed, so longer bonds may be left out.", "The remaining notes are on the crystal's structure and ground state.", "The gap in r²SCAN is typically 20 to 30% too narrow, by our tests."], "caution": "Some of these results are doubtful; see the notes after them.", "values": {"host_band_gap_eV": 5.88, "stable_charges": [1, 0, -1], "transition_levels": [{"charges": "+1/0", "above_valence_band_eV": 0.86, "below_conduction_band_eV": 5.01}, {"charges": "0/-1", "above_valence_band_eV": 2.12, "below_conduction_band_eV": 3.76}]}, "structure": {"cell": {"a": 12.982, "c": 9.627}, "sites": [["Ba", "18f", 0.0371, 0.4678, 0.3092], ["Sr", "3a", 0, 0, 0], ["Zr", "3b", 0, 0, 0.5], ["B", "18f", 0.0596, 0.1925, 0.2433], ["O", "18f", 0.0092, 0.2575, 0.1995], ["O", "18f", 0.0377, 0.8692, 0.1605], ["O", "18f", 0.0423, 0.1517, 0.3822]], "relaxed_in": "r²SCAN", "starting_structure": "a calculated one from the Materials Cloud three-dimensional crystals database, as copied in the data set Massive Atomic Diversity"}, "ground_state": {"method": "r²SCAN", "program": "our DFT code", "energy_above_hull_meV_per_atom": 0, "magnetic_order": "none"}, "notes_on_the_results": {"notes": ["Charges from +1 to −1 were calculated, in a supercell of 64 atoms whose images lie 9.9 Å apart. There, at one mean-value k-point, away from Γ, VASP relaxed eleven defect structures with PBEsol, and then, with r²SCAN, the best at each charge that the defect held. A relaxation stops, often at its first step in the second functional, once it is predicted to gain under 4 meV more in the first or 8 meV in the second, and that gain is counted. One that runs out of steps may have up to 50 meV left. The size correction (after Kumagai and Oba) uses a static permittivity of 11.6 to 12.1 by axis. Of three sites it is on the one that is lowest at a charge of −1, by 0.75 and 0.97 eV in PBEsol. Its other charges were started only there, and on another site its levels may differ.", "VASP then ran HSE06 on three of the defect's structures and on the perfect cell, with the atoms held. Those are the states that were stable in r²SCAN or might become so, and the hybrid hasn't tested any other charge. The valence-band top is the perfect cell's highest level, moved by r²SCAN's step from its k-point to the true top, and the gap of 5.9 eV is HSE06's by our DFT code.", "As the Fermi level rises through the gap, the defect's charge goes from +1 to 0, then −1. (+1/0) lies 0.86 eV above the valence-band top and 5.01 eV below the conduction-band bottom. (0/−1) lies 2.12 eV above the valence-band top and 3.76 eV below the conduction-band bottom.", "Counting from the valence-band top, the study from r²SCAN's energies, in the same gap, has (+1/0) at 0.74 eV; (0/−1) at 2.18 eV.", "At a charge of −1, it has 1 B at 1.44 Å and 1 Zr at 1.98 Å, where O had 1 B at 1.41 Å and 1 Zr at 2.09 Å. At a charge of 0, with one unpaired electron and 73% of the atoms' spin on one N, it has 1 B at 1.44 Å and 1 Zr at 2.18 Å, where O had 1 B at 1.41 Å and 1 Zr at 2.09 Å. At a charge of +1, it has 1 B at 1.40 Å, 1 O at 1.69 Å and 1 Zr at 2.28 Å, where O had 1 B at 1.41 Å and 1 Zr at 2.09 Å, and lies 0.3 Å off the site.", "In the study in r²SCAN, the last hole at a charge of +1 is bound hardly more deeply, if at all, than one that traps itself in the perfect crystal, which gains 0.92 eV with its self-interaction avoided. So it may belong or pass to the host, and that charge may not be stable. HSE06 often makes so wide a gap too narrow, by a few tenths of an eV or, in the widest, by over 2 eV, so levels may lie further from one edge or both than is given, and one just inside the true gap may be missed."], "on_the_method": {"known_error": "Only two deep acceptors' levels were checked, which were 0.06 and 0.13 eV deeper than measured."}}, "run_times": {"this_property": ["Our DFT code, r²SCAN single point (32 atoms, 3×3×3 k-mesh): 8 s on 4 vCPUs (AMD EPYC).", "Our DFT code, HSE06 single point with band energies (32 atoms, 3×3×3 k-mesh, bands at 2 k-points): 2.4 min on 16 vCPUs (AMD EPYC).", "Our DFT code, r²SCAN single point with band energies (32 atoms, 54 k-points, bands at 4 k-points): 21 s on 4 vCPUs (Intel Xeon 6975P-C).", "Our DFT code, r²SCAN DFPT Γ-point phonons, permittivity and Born charges with their ground state (32 atoms, 3×3×3 k-mesh, further k-points of its own for the field's response): 65 s on 16 vCPUs (AMD EPYC).", "pydefect, finite-size charge corrections, 12 runs: 2 to 3 s each on 4 vCPUs, summing to 27 s.", "Its runs, timed or not, include those on the perfect crystal, and the semilocal search for the defect's structures."]}}